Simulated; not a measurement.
{"formula": "Cs2NaCmBr6", "space_group": "Fm-3m", "property": "relaxed structure and formation energy", "method": {"name": "r²SCAN+rVV10", "program": "dft", "known_error": "On compounds of Pa to Cm in our tests, with or without rVV10, it missed over 50 measured formation enthalpies by 0.07 to 0.08 eV per atom and 147 volumes by 2.2% on average."}, "notes": ["DFT took every step of the relaxation. No distortion of lower symmetry was looked for, except any that an order of spins or orbitals brings, so the crystal may be unstable against one.", "The values with spin–orbit coupling rest on a further run, with no atom moved and the spins started along c. All the others leave it out. With Pa to Cm we haven't tested the coupling's effect on the formation energy against measurement, and it can differ much between functionals and between programs.", "The hull is built from a list of measured and predicted phases of these elements, in the same method. Most of those were relaxed by a learned potential and then loosely by DFT, which in a few left the potential's cell as it was.", "In our tests the cohesive energies of Th to Cm missed by up to 1 eV per atom.", "The density takes Cm's mass number as 247.", "Our list of phases has no other structure of this formula, so none was compared.", "Nearly all the compounds of Cm from which the hull is built are copies of like elements' compounds, so a missing competing phase is likelier than usual.", "Curium has no stable isotope, so this crystal is radioactive.", "The gap of a halide in r²SCAN+rVV10 is typically 25 to 35% too narrow, by our tests.", "With spin–orbit coupling a gap in r²SCAN+rVV10 is usually too narrow, so it needn't be nearer the real one than the gap without.", "r²SCAN+rVV10 can choose the wrong magnetic order, or give one to a crystal that really has none."], "caution": "Some of these results are doubtful; see the notes after them.", "structure": {"cell": {"a": 11.319}, "sites": [["Cs", "8c", 0.25, 0.25, 0.25], ["Na", "4a", 0, 0, 0], ["Cm", "4b", 0.5, 0.5, 0.5], ["Br", "24e", 0.2504, 0, 0]], "relaxed_in": "r²SCAN+rVV10", "before_relaxation": {"source": "a guess, made by putting other elements into another crystal's structure, with its cell estimated from like compounds, by learned potentials and a fit to DFT's volumes", "space_group": "Fm-3m", "cell": {"a": 11.429}, "sites": [["Cs", "8c", 0.25, 0.25, 0.25], ["Na", "4a", 0, 0, 0], ["Cm", "4b", 0.5, 0.5, 0.5], ["Br", "24e", 0.2525, 0, 0]]}}, "values": {"formation_energy_eV_per_atom": -2.05, "energy_above_hull_meV_per_atom": 0, "cohesive_energy_eV_per_atom": 3.62, "band_gap_eV": 3.67, "gap_is_direct": false, "least_direct_gap_eV": 3.85, "density_g_per_cm3": 4.65, "volume_Å3_per_atom": 36.25, "magnetic_order": "ferromagnetic", "kind_of_order_is_decided_in_this_method": false, "net_moment_μB_per_formula_unit": 7.0, "formation_energy_with_spin_orbit_eV_per_atom": -2.04, "band_gap_with_spin_orbit_eV": 3.36, "dimensions_of_bonding": 3, "is_polar": false, "nearest_neighbours_Å": {"Cm–Br": 2.82, "Na–Br": 2.83, "Cs–Br": 4.0}, "neighbours": {"Cs": "12 Br at 4.00 Å [CsBr₁₂ cuboctahedron]", "Na": "6 Br at 2.83 Å [NaBr₆ octahedron]", "Cm": "6 Br at 2.82 Å [CmBr₆ octahedron]", "Br": "1 Cm at 2.82 Å, 1 Na at 2.83 Å and 4 Cs at 4.00 Å"}, "lowest_mixture_of_other_formulas": [{"formula": "Cs2CmBr5", "space_group": "Pnma", "share_of_atoms": 0.8, "formation_energy_eV_per_atom": -2.107, "structure_is_by_analogy": true}, {"formula": "NaBr", "space_group": "Fm-3m", "share_of_atoms": 0.2, "formation_energy_eV_per_atom": -1.8, "structure_is_from": "the Materials Project"}], "energy_above_that_mixture_meV_per_atom": -5}, "notes_on_the_results": {"notes": ["Another state ties with parallel spins, which are shown by convention.", "Through its 6 Br, Na shares corners with 6 Cm. Through its 6 Br, Cm shares corners with 6 Na. That count leaves out Cs.", "The formation energy is relative to bcc Cs, bcc Na, antiferromagnetic distorted double hcp Cm and solid Br₂.", "The relaxed crystal is itself among the listed phases, one built by analogy with a form of Cs₂NaNdBr₆.", "The magnetic order is undecided, since the lowest states are too close to rank with confidence. The spins lie 8.0 Å or more apart and hardly couple, so they would be paramagnetic at all but the lowest temperatures.", "The gap depends on the order: in r²SCAN+rVV10 and on the same k-points, another state, with opposed spins and no net moment, has a gap that is 0.08 eV wider.", "The band gap runs from the top of the valence bands at Γ in the majority spin to the bottom of the conduction bands at Γ in the other. The least direct gap within one spin lies at Γ."]}, "run_times": {"relaxation_and_ground_state": ["r²SCAN+rVV10 single point, 5 runs (spin-polarised): from 12 s (10 atoms, 3×3×3 k-mesh, light settings) to 43 s (10 atoms, 3×3×3 k-mesh) on 4 vCPUs (AMD EPYC), summing to 2.2 min.", "r²SCAN+rVV10 relaxation (10 atoms, 3×3×3 k-mesh, spin-polarised, 6 steps): 71 s on 4 vCPUs (AMD EPYC).", "r²SCAN+rVV10 relaxation, 3 runs (spin-polarised, 2 steps): from 14 s (10 atoms, 128 k-points) to 44 s (20 atoms, 64 k-points) on 16 vCPUs, summing to 88 s.", "r²SCAN+rVV10 single point with band energies (10 atoms, 128 k-points, bands at 22 k-points, spin-polarised): 26 s on 16 vCPUs (Intel Xeon).", "r²SCAN+rVV10 single point with band energies, 2 runs (10 atoms, spin-polarised): 57 s (16 k-points, bands at 9 k-points) and 67 s (128 k-points, bands at 2 k-points) on 4 vCPUs (AMD EPYC).", "r²SCAN+rVV10+SOC single point with band energies, 2 runs (10 atoms, 16 k-points): 47 s (bands at 9 k-points) and 3.8 min (with a search for the band edges over many further k-points) on 16 vCPUs.", "Together these used 2.1 vCPU-hours."]}}